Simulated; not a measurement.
{"formula": "Ti3Ta3Sb2", "space_group": "R32", "property": "electric field gradients and quadrupole couplings", "method": {"name": "r²SCAN", "program": "dft", "known_error": "In our tests on 74 crystals, 83 quadrupole couplings of various elements lay typically 10% from the measured ones, and within 25% four times in five, though small ones can be far off."}, "notes": ["The gradients are for atoms at rest. Vzz is the tensor's principal value of largest size. A coupling is the size of eQVzz/h, for the isotope's tabulated quadrupole moment Q (Stone, IAEA, INDC(NDS)-0833, 2021).", "Spin–orbit coupling is left out, which can move the gradients at and beside Ta and Sb. In our tests it moved some heavy elements' by next to nothing, and Bi's in Bi₂Se₃ by over half."], "caution": "Some of these results are doubtful; see the notes after them.", "values": {"sites": {"Ti": {"Vzz_1e21_V_per_m2": -2.92, "asymmetry": 0.01, "isotope": "49Ti", "quadrupole_coupling_size_MHz": 17.4, "highest_NQR_line_MHz": 3.73}, "Ta": {"Vzz_1e21_V_per_m2": 5.8, "asymmetry": 0.3, "isotope": "181Ta", "quadrupole_coupling_size_MHz": 445, "highest_NQR_line_MHz": 94.4}, "Sb": {"Vzz_1e21_V_per_m2": 0.73, "asymmetry": 0.0, "Vzz_axis": "along c", "isotope": "121Sb", "quadrupole_coupling_size_MHz": 9.61, "highest_NQR_line_MHz": 2.88}}}, "structure": {"cell": {"a": 7.417, "c": 9.024}, "sites": [["Ti", "9d", 0.7394, 0, 0], ["Ta", "9e", 0.2438, 0, 0.5], ["Sb", "6c", 0, 0, 0.241]], "relaxed_in": "r²SCAN", "starting_structure": "a calculated one from the Open Quantum Materials Database"}, "ground_state": {"method": "r²SCAN", "program": "dft", "energy_above_hull_meV_per_atom": 83, "magnetic_order": "none"}, "notes_on_the_results": {"notes": ["By Löwdin's projections, Sb's p orbital along the axis of Vzz holds 1.23 electrons, and the two across it 1.23 each on average. These counts move charge from anions to cations, so they compare only between sites with like neighbours, and to about 0.03 electron. In our tests an imbalance of under 0.2 electron followed the gradient poorly.", "At Ti and Ta, a coarser mesh of k-points may change the gradient by up to a quarter, or by 0.04 × 10²¹ V/m² where it is small."]}, "run_times": {"this_property": ["r²SCAN single point with electric field gradients (8 atoms, 2,916 k-points): 25 s on 16 vCPUs (AMD EPYC).", "r²SCAN single point with electric field gradients (8 atoms, 1,372 k-points): 53 s on 4 vCPUs (Intel Xeon).", "r²SCAN single point (8 atoms, 686 k-points): 35 s on 4 vCPUs (AMD EPYC).", "Together these used 13 vCPU-minutes."]}}